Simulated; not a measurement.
{"formula": "Cs2RbBiF6", "space_group": "Fm-3m", "property": "refractive index and optical absorption", "method": {"name": "r²SCAN with spin–orbit coupling, by independent particles, with the shift that would give HSE06's gap without the coupling, and without excitons, local fields or phonons", "program": "dft", "known_error": "In our tests it missed 15 measured gaps of compounds of Tl, Pb or Bi by 0.4 eV on average, mostly too low, and eight refractive indices were 4% too high."}, "notes": ["Each transition is smeared by 0.1 eV, which limits how well an onset is placed.", "The remaining notes are on the crystal's structure and ground state.", "A real form can lie above another if it is made at high pressure or temperature. DFT can also misrank two forms, as r²SCAN puts rutile above anatase, and hcp Co above bcc.", "Without spin–orbit coupling, the gap in r²SCAN of a compound of Pb, Bi or Po can be far wider than the real one, as it is in PbTe and Bi₂Te₃.", "With spin–orbit coupling a gap in r²SCAN is usually too narrow, so it needn't be nearer the real one than the gap without."], "values": {"refractive_index_at_long_wavelengths": 1.55, "electronic_permittivity": 2.41, "refractive_index_at_589_nm": 1.57, "abbe_number": 40, "onset_of_direct_absorption_at_1_per_μm_eV": 5.33, "onset_above_band_gap_eV": 0.02, "onset_of_direct_absorption_at_10_per_μm_eV": 5.35, "direct_absorption_at_589_nm_per_μm": 0, "efficiency_of_an_ideal_solar_cell_0.5_μm_thick_by_direct_absorption_percent": 0.0}, "structure": {"cell": {"a": 9.813}, "sites": [["Cs", "8c", 0.25, 0.25, 0.25], ["Rb", "4a", 0, 0, 0], ["Bi", "4b", 0.5, 0.5, 0.5], ["F", "24e", 0.2703, 0, 0]], "relaxed_in": "r²SCAN", "starting_structure": "a measured one from the Crystallography Open Database"}, "ground_state": {"method": "r²SCAN", "program": "dft", "energy_above_hull_meV_per_atom": 19, "magnetic_order": "none"}, "notes_on_the_results": {"notes": ["Every transition is moved up by 0.85 eV, which without the coupling would make the least direct gap 6.29 eV, as in HSE06. The coupling narrows r²SCAN's least direct gap by 0.96 eV, to 4.48 eV, which the shift makes 5.33 eV. It narrows r²SCAN's band gap by 0.78 eV, and the same change turns the 6.10 eV in HSE06 into 5.32 eV.", "Up to 12 eV, the mean ε₂, smoothed, has peaks of 2.4 at 5.5 eV, 1.3 at 7.1 eV, 2.4 at 7.9 eV and 2.1 at 9.5 eV.", "Without the coupling, by the same functional and shift, absorption would reach 1 per μm at 6.29 eV, which is 0.19 eV above its band gap of 6.10 eV; the index at 589 nm would be 1.56; the Abbe number would be 47.9; a film's efficiency would be 0.0%.", "The remaining notes are on the crystal's structure and ground state.", "The crystal lies 19 meV per atom above another structure of this formula, one from Alexandria in space group P2_1/c."]}, "run_times": {"this_property": ["r²SCAN single point (10 atoms, 4×4×4 k-mesh): 6 s on 4 vCPUs (AMD EPYC).", "HSE06 single point with band energies (10 atoms, 3×3×3 k-mesh, bands at 4 k-points): 14 s on 16 vCPUs (AMD EPYC).", "r²SCAN+SOC single point with band energies (10 atoms, 4×4×4 k-mesh, with a search for the band edges over many further k-points): 17 s on 16 vCPUs (AMD EPYC).", "r²SCAN+SOC single point with independent-particle optics (10 atoms, 4×4×4 k-mesh, 24×24×24 k-mesh for the optics, 88 empty bands): 21 min on 16 vCPUs (AMD EPYC).", "r²SCAN single point with independent-particle optics (10 atoms, 4×4×4 k-mesh, 24×24×24 k-mesh for the optics, 44 empty bands): 92 s on 16 vCPUs (AMD EPYC).", "r²SCAN single point with independent-particle optics (10 atoms, 4×4×4 k-mesh, 44 empty bands): 1.7 min on 4 vCPUs (AMD EPYC).", "Together these used 6.4 vCPU-hours."]}}